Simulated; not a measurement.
{"formula": "Mg9Si5", "space_group": "P6_3/m", "property": "effective masses", "method": {"name": "HSE06 without spin–orbit coupling or phonons, as the bare bands' conductivity masses, averaged over each edge's carriers at 300 K", "program": "dft"}, "notes": ["Coordinates of k are in the reciprocal axes of the conventional cell."], "caution": "Some of these results are doubtful; see the notes after them.", "structure": {"cell": {"a": 7.141, "c": 12.287}, "sites": [["Mg", "6h", 0.3459, 0.0719, 0.25], ["Mg", "12i", 0.0843, 0.679, 0.0831], ["Si", "2c", "1/3", "2/3", 0.25], ["Si", "4e", 0, 0, 0.1007], ["Si", "4f", "1/3", "2/3", 0.5871]], "relaxed_in": "r²SCAN", "starting_structure": "a calculated one from the Materials Project"}, "values": {"electron_mass_mₑ": 0.22, "electron_density_of_states_mass_mₑ": 0.5, "effective_density_of_conduction_states_at_300_K_per_cm3": 9e+18, "hole_mass_mₑ": 0.26, "hole_mass_in_the_lightest_direction_mₑ": 0.1, "hole_mass_in_the_heaviest_direction_mₑ": 0.98, "hole_density_of_states_mass_mₑ": 0.45, "effective_density_of_valence_states_at_300_K_per_cm3": 7.5e+18}, "ground_state": {"method": "r²SCAN", "program": "dft", "energy_above_hull_meV_per_atom": 70, "magnetic_order": "none"}, "notes_on_the_results": {"notes": ["Electrons at 300 K, from the DFT code's levels in HSE06, without spin–orbit coupling, which in r²SCAN hardly moves the levels near the edge. The sums are on a k-mesh of 8,112 points, which is filled where there are carriers. HSE06's levels were found at 92 distinct points, and give a gap of 0.17 eV. Of the electrons, 82% lie in three valleys at M and 18% in six valleys near k = (0.17, 0.2, 0), 0.06 eV further from the gap.", "Over all their valleys, the conductivity mass is 0.22 mₑ in the ab plane and 0.22 along c, with a harmonic mean of 0.22. The density-of-states mass is 0.50 mₑ, and so the complexity factor is 3.5, which is that mass over the conductivity mass's harmonic mean in all three directions, both unrounded, to the power 3/2. Among the calculated states within 0.1 eV of the edge and the valleys within 0.2 eV, the next band lies at least 0.25 eV higher at the same wavevector.", "HSE06 can misplace one valley against another by 0.1 eV. The assured values, the least that are left with any one moved that far, though none beyond 0.2 eV is moved towards the edge, are 0.44 mₑ for the density-of-states mass and 2.8 for the complexity factor. With such a move either way, of the farther valleys too, or with none, the conductivity mass is estimated at 0.16 to 0.22 mₑ in whichever direction is then lightest, and 0.22 to 0.24 in the heaviest.", "The least direct gap is only 0.45 eV. Light masses often go nearly as that gap, and then share HSE06's error in it. Their mean at 300 K can be well above the mass at the edge itself.", "Holes at 300 K, from the DFT code's levels in HSE06, without spin–orbit coupling, which in r²SCAN hardly moves the levels near the edge. The sums are on a k-mesh of 2,880 points, which is filled where there are carriers. HSE06's levels were found at 16 distinct points, and give a gap of 0.17 eV. The holes lie in one valley at Γ. Another maximum is 0.25 eV further from the gap, in two valleys at H.", "Over all their valleys, the conductivity mass is 0.98 mₑ in the ab plane and 0.10 along c, with a harmonic mean of 0.26. The density-of-states mass is 0.45 mₑ, and so the complexity factor is 2.3, which is that mass over the conductivity mass's harmonic mean in all three directions, both unrounded, to the power 3/2. Among the calculated states within 0.1 eV of the edge, the next band lies at least 0.45 eV lower at the same wavevector.", "The remaining notes are on the crystal's structure and ground state.", "Learned potentials relaxed some other structures of this formula and put them higher, and DFT didn't calculate them, so one may still be lower.", "In r²SCAN, a gap as narrow as this crystal's is often half the real one, or less."], "on_the_method": {"known_error": "We have no test on so narrow a gap, and in our tests on 15 crystals without moments and with gaps over 1 eV, HSE06's electron masses were typically 10% from the measured ones, while holes' are less sure."}}, "run_times": {"this_property": ["HSE06 single point with band energies, 19 runs (28 atoms, 48 k-points): from 2.3 min (bands at 1 k-point) to 7.0 min (bands at 8 k-points) on 16 vCPUs, summing to 89 min.", "r²SCAN single point with band energies, 17 runs (28 atoms, 18 k-points): from 7 s (bands at 12 k-points) to 30 s (bands at 31 k-points) on 16 vCPUs, summing to 3.9 min.", "r²SCAN single point with band energies, 8 runs (28 atoms, 18 k-points): from 11 s (bands at 2 k-points) to 26 s (bands at 3 k-points) on 4 vCPUs, summing to 2.2 min.", "r²SCAN+SOC single point with band energies, 2 runs (28 atoms, 18 k-points, bands at 31 k-points): 60 s to 2.1 min each on 32 vCPUs (AMD EPYC).", "Together these used 27 vCPU-hours."]}}